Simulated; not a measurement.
{"formula": "Hf2Ti4Ge3N3", "space_group": "C2/c", "property": "orbital make-up of the electronic states", "method": {"name": "r²SCAN, with Löwdin's projections of the states", "program": "our DFT code", "known_error": "In our tests on 61 crystals, our DFT code and VASP agreed within 0.05 eV on a centre and 1 point on a share nine times in ten, but another choice of orbitals often changes a share by 10 to 60% of itself, and typically moves a centre by 0.1 eV, or by 0.3 for an early metal's d and 0.7 for a metal's p."}, "notes": ["Our DFT code projects the states on free atoms' orbitals, made orthogonal by Löwdin's method, and our own script averages over energy, so counts and shares are approximate.", "A shell's centre is the mean energy of the middle 80% of its filled states, over all its element's atoms, and its marks are the means around their 10% and 90% points. Its count includes its share of the bonds, so a formally empty shell has one too.", "What a shell has below the lowest energy that is counted, as in the 2s bands of N, O and F, is left out, so its count can be short.", "Energies are from the Fermi level, and states are counted down to −12 eV, or −17 for Ge 4s. A shell may have gaps between its marks, so its centre is a mean and needn't be a level. Weight in a distant band can pull a mark far out, and the centre too.", "Densities of states are of both spins, and are converged to about 5%, except beside narrow peaks and in dips. Those at the Fermi level are averaged over about 0.1 eV, so beside a steep edge they take in its tail.", "The rest of the states lies in shells that aren't named, such as most elements' outer s, or in no orbital, as between the atoms. Most metals' empty p shells aren't projected on, so their neighbours' counts and shares take in part of that weight.", "These states are calculated without spin–orbit coupling, which would split Hf 5d."], "structure": {"cell": {"a": 9.315, "b": 5.381, "c": 13.315, "beta": 103.47}, "sites": [["Hf", "8f", 0.05, 0.0835, 0.8999], ["Ti", "8f", 0.1123, 0.4177, 0.0865], ["Ti", "8f", 0.2207, 0.4164, 0.4133], ["Ge", "4e", 0, 0.5372, 0.25], ["Ge", "8f", 0.1883, 0.1052, 0.2499], ["N", "4c", 0.25, 0.25, 0], ["N", "8f", 0.083, 0.2488, 0.5]], "relaxed_in": "r²SCAN", "starting_structure": "a calculated one from the Open Quantum Materials Database"}, "values": {"filled_shells": {"Hf 5d": {"electrons_per_atom": 2.8, "centre_eV": -3.65, "lower_mark_eV": -7.4, "upper_mark_eV": -0.6}, "Ti 3d": {"electrons_per_atom": 2.8, "centre_eV": -2.8, "lower_mark_eV": -6.5, "upper_mark_eV": -0.3}, "Ge 4s": {"electrons_per_atom": 1.4, "centre_eV": -9.2, "lower_mark_eV": -11.7, "upper_mark_eV": -4.9}, "Ge 4p": {"electrons_per_atom": 2.9, "centre_eV": -3.68, "lower_mark_eV": -7.9, "upper_mark_eV": -1.5}, "N 2p": {"electrons_per_atom": 4.1, "centre_eV": -5.82, "lower_mark_eV": -6.9, "upper_mark_eV": -4.6}}, "states_at_the_fermi_level_per_eV_per_atom": 0.48, "mean_states_per_eV_per_atom_in_ranges_from_the_fermi_level": {"−1.5 to 0 eV": 0.35, "−0.3 to 0 eV": 0.45, "0 to 0.3 eV": 0.54, "0 to 1.5 eV": 0.66}, "shares_at_the_fermi_level_percent": {"Ti 3d": 65, "Hf 5d": 16, "Ge 4p": 11, "N 2p": 4, "Ge 4s": 1, "the rest": 4}, "states_at_the_fermi_level_per_eV_per_atom_of_its_element": {"Hf 5d": 0.45, "Ti 3d": 0.93, "Ge 4s": 0.028, "Ge 4p": 0.21, "N 2p": 0.07}}, "ground_state": {"method": "r²SCAN", "program": "our DFT code", "energy_above_hull_meV_per_atom": 75, "magnetic_order": "none"}, "notes_on_the_results": {"notes": ["Within 1.5 eV of the Fermi level the density of states, per eV and atom and averaged over about 0.1 eV, is highest (0.85) at +1.35 eV. Within 1.5 eV of the Fermi level it is lowest (0.26) at −1.35 eV."]}, "run_times": {"this_property": ["Our DFT code, r²SCAN single point with density of states (24 atoms, 192 k-points, 980-point k-mesh for the density of states): 3.6 min on 16 vCPUs (Intel Xeon)."]}}